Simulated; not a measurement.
{"material": "P2₁/m MoTe₂(001) on I4/mmm WSi₂(101)", "family": "joints between two conductors", "design": {"substrate": "WSi2", "film": "MoTe2 P2_1/m", "fit": 1}, "method": "One abrupt interface between two stoichiometric slabs in vacuum, at 0 K, with the film strained to the substrate. Indices are on the axes of each space group's standard setting. Each crystal was relaxed beforehand in r²SCAN+rVV10 in VASP. The learned potential PET-MAD ranked its faces and endings, and with D3 chose the arrangement, and but for magnetic metals and some other magnets set the film's thinning and inner displacements and each slab's far face, which DFT holds as they are. r²SCAN+rVV10 in our DFT code (PAW, 480 eV, dipole correction) relaxed up to 6 Å on each side of the interface, and the same atoms of each slab alone, for up to three pairs of endings. The values are those of the pair with the highest work of separation less the cost of its two cuts, which is the potential's less what the bare slabs gain in DFT.", "check_against_measurements": {"summary": "The works were compared with published values for 30 pairs. The 6 pairs of solid elements, whose values rest on estimated surface energies, were 0.27 J/m² off (root mean square), but the 24 of a metal on a carbide, nitride or boride, mostly measured as liquid drops and then raised by 28% (the median by which the solid metals' calculated surface energies exceed their liquids' measured surface tensions), were 1.3 J/m² too high on average, and their differences hardly beat predicting none (1.15 against 1.26 J/m²). The work functions of 41 faces, nearly all of elements, were 0.31 eV off, and 0.11 eV too low on average. Works between other compounds, and the distance, are unchecked. About a fifth of the library was added after this comparison: most of its magnets, ordered alloys and semimetals, every crystal of over 24 atoms, and those with Pr, Nd or a noble gas.", "properties": {"work of separation": {"bar": "missed, with an error in a change of 1.18 J/m², against a bar of 0.45 and 1.44 for predicting no change", "least_change_taken_as_resolved": "1.45 J/m²"}, "contact potential": {"bar": "missed, with an error in a change of 0.41 eV, against a bar of 0.30 and 0.82 for predicting no change", "least_change_taken_as_resolved": "0.45 eV"}}}, "warnings": ["Nothing tests how far the two crystals would react in time, or whether this interface could be grown. Other faces, endings or oxygen contents can give very different values."], "caution": "Some of these results are doubtful; see the notes after them.", "substrate": {"formula": "WSi2", "space_group": "I4/mmm", "lattice_lengths_A": [3.204, 3.204, 7.795], "face": "(101)", "cells_in_the_ending": 1, "outer_planes_before_relaxing": "Si, W at 1.0 Å, Si at 2.0 Å, Si at 3.0 Å", "on_the_relaxed_bare_face": "each element's outermost atom lies at a depth of 0.0 Å for Si and 1.0 Å for W", "bare_work_function_eV": 5.18}, "film": {"formula": "MoTe2", "space_group": "P2_1/m", "lattice_lengths_A": [6.331, 3.497, 14.167], "face": "(001)", "cells_in_the_ending": 1, "outer_planes_before_relaxing": "Te, Te at 0.6 Å, Mo₂ at 2.1 Å", "on_the_relaxed_bare_face": "each element's outermost atom lies at a depth of 0.0 Å for Te and 1.9 Å for Mo", "note": "The lattice lengths are the unstrained crystal's, and the bare levels the strained film's.", "bare_work_function_eV": 4.73}, "fit": "3 cells of MoTe₂(001) on 5 of WSi₂(101), with [100] along [1-3-1], in 67.5 Å² and 96 atoms; the film is strained by +4.4% and −2.7% in the plane and −1.0% along its normal", "values": {"work_of_separation_J_per_m2": 0.64, "shortest_distance_across_A": 2.57, "contact_potential_eV": -0.45}, "standard_errors": {"contact_potential_eV": 0.02}, "definitions": {"work_of_separation_J_per_m2": "The energy to part the interface into two relaxed slabs, with the film still strained.", "shortest_distance_across_A": "The shortest distance between an atom of the substrate and one of the film.", "contact_potential_eV": "The film's work function less the substrate's, on the bare faces that join.", "standard_errors": "Rough allowances for tied endings, a field in a slab, charge in r²SCAN's bands or a semimetal's gap on the k-mesh. They aren't statistical, and leave out the method's own error."}, "search": ["the learned potential PET-MAD, with D3's dispersion, relaxed 32 placings of 2 pairs of endings, and has a work of separation of 0.96 J/m² for this one", "WSi₂ ends, before relaxing and in one cell of its face, in Si, W at 1.0 Å, Si at 2.0 Å, Si at 3.0 Å", "MoTe₂ ends, before relaxing and in one cell of its face, in Te, Te at 0.6 Å, Mo₂ at 2.1 Å"], "other_endings": ["in the same DFT with MoTe₂ ending in another arrangement of the same planes, which ranks 0.00 J/m² behind: contact potential −0.42 eV and work of separation 0.64 J/m², with a bare work function of 4.76 eV for MoTe₂ and Te–Si nearest across (its joined cell's furthest atom, of Mo, moved 0.39 Å)", "another pair of endings ties with the first, in this ranking or in the potential's alone, so its values could have come first"], "bonding": "shortest distance across 2.57 Å (Te–Si, the film's atom first); contacts within 1.17 times their covalent radii and 0.7 Å of both atoms' shortest: Te–Si 7.4 per nm² at 2.57–2.79 Å, Te–W 4.4 per nm² at 2.86–3.24 Å", "structure": {"cell_A": [[4.805, 4.214, 0.0], [-6.407, 8.428, 0.0], [0.0, 0.0, 38.4]], "symbols": "Si W Si Si W Si Si W Si Si W Si Si W Si Si W Si Si W Si Si W Si Si W Si Si W Si Si W Si Si W Si Si W Si Si W Si Si W Si Si W Si Si W Si Si W Si Si W Si Si W Si Te Te Mo Mo Te Te Te Te Mo Mo Te Te Te Te Mo Mo Te Te Te Te Mo Mo Te Te Te Te Mo Mo Te Te Te Te Mo Mo Te Te", "substrate_atoms": 60, "positions_from_the_learned_potential_A": [[-1.6, 11.48, 7.41], [-1.6, 9.04, 8.36], [-4.8, 6.61, 9.26], [-1.6, 12.64, 10.25], [-1.6, 10.22, 11.28], [-4.8, 7.8, 12.24], [-0.0, 9.62, 13.22], [-1.6, 11.43, 14.22], [-1.6, 9.01, 15.21], [-4.75, 6.62, 16.17], [-3.18, 8.4, 17.17], [-1.42, 10.16, 17.96], [0.0, 7.27, 7.41], [0.0, 4.83, 8.36], [1.6, 6.61, 9.26], [0.0, 8.42, 10.25], [0.0, 6.01, 11.28], [1.6, 7.8, 12.24], [1.6, 5.41, 13.22], [-0.0, 7.2, 14.18], [-0.0, 4.8, 15.2], [1.62, 6.61, 16.15], [-1.63, 4.19, 17.04], [-0.03, 5.96, 17.88], [-3.2, 7.27, 7.41], [-3.2, 4.83, 8.36], [-1.6, 6.61, 9.26], [-3.2, 8.42, 10.25], [-3.2, 6.01, 11.28], [-1.6, 7.8, 12.24], [-1.6, 5.41, 13.21], [-3.21, 7.22, 14.2], [-3.2, 4.8, 15.17], [-1.63, 6.62, 16.18], [0.02, 8.4, 17.02], [-3.24, 5.89, 18.09], [1.61, 3.05, 7.41], [-4.8, 9.04, 8.36], [-3.2, 10.83, 9.26], [1.6, 4.21, 10.25], [1.6, 1.79, 11.28], [3.2, 3.59, 12.24], [-3.2, 9.63, 13.23], [1.6, 2.99, 14.22], [-4.81, 9.01, 15.25], [-3.17, 10.83, 16.22], [-1.61, 12.6, 17.2], [1.57, 1.69, 17.87], [-1.6, 3.05, 7.41], [3.21, 4.83, 8.36], [0.0, 2.4, 9.26], [-1.6, 4.21, 10.25], [3.2, 6.01, 11.28], [0.0, 3.59, 12.24], [0.0, 1.2, 13.23], [-1.6, 2.98, 14.19], [3.21, 4.78, 15.24], [-0.05, 2.41, 16.19], [1.58, 4.17, 17.16], [3.13, 5.99, 18.04], [3.29, 5.15, 30.99], [-4.46, 10.04, 30.41], [-6.31, 8.37, 29.05], [2.12, 3.98, 28.85], [0.27, 2.31, 27.52], [-2.68, 11.41, 26.92], [-4.54, 9.81, 24.02], [3.25, 4.74, 23.53], [0.22, 2.23, 22.06], [-3.35, 10.88, 21.82], [-1.54, 12.54, 20.37], [1.41, 3.45, 19.91], [1.16, 7.96, 30.99], [-0.18, 4.42, 30.41], [-2.03, 2.75, 29.05], [-0.01, 6.79, 28.85], [-1.87, 5.12, 27.52], [1.59, 5.8, 26.92], [-0.29, 3.96, 24.14], [0.95, 7.49, 23.47], [-1.83, 4.85, 22.19], [1.02, 5.02, 22.05], [2.72, 6.8, 20.66], [-0.64, 6.3, 20.36], [-0.98, 10.77, 30.99], [-2.32, 7.23, 30.41], [-4.17, 5.56, 29.05], [-2.15, 9.6, 28.85], [-4.01, 7.92, 27.52], [-0.54, 8.61, 26.92], [-2.56, 6.86, 23.96], [-1.15, 10.55, 23.51], [-4.2, 8.09, 22.07], [-1.36, 8.27, 22.02], [-4.12, 5.6, 20.81], [-2.86, 8.98, 19.93]], "relaxed_positions_A": [[-1.6, 11.48, 7.41], [-1.6, 9.04, 8.36], [-4.8, 6.61, 9.26], [-1.6, 12.64, 10.25], [-1.6, 10.22, 11.28], [-4.8, 7.8, 12.24], [-0.01, 9.62, 13.22], [-1.61, 11.44, 14.24], [-1.62, 9.01, 15.22], [-4.76, 6.62, 16.17], [-3.18, 8.38, 17.19], [-1.41, 10.14, 17.99], [0.0, 7.27, 7.41], [0.0, 4.83, 8.36], [1.6, 6.61, 9.26], [0.0, 8.42, 10.25], [0.0, 6.01, 11.28], [1.6, 7.8, 12.24], [1.6, 5.41, 13.22], [-0.01, 7.2, 14.19], [-0.01, 4.8, 15.21], [1.61, 6.61, 16.16], [-1.63, 4.17, 17.07], [-0.04, 5.93, 17.9], [-3.2, 7.27, 7.41], [-3.2, 4.83, 8.36], [-1.6, 6.61, 9.26], [-3.2, 8.42, 10.25], [-3.2, 6.01, 11.28], [-1.6, 7.8, 12.24], [-1.6, 5.41, 13.21], [-3.21, 7.22, 14.21], [-3.21, 4.81, 15.19], [-1.64, 6.61, 16.18], [0.0, 8.38, 17.03], [-3.26, 5.86, 18.13], [1.61, 3.05, 7.41], [-4.8, 9.04, 8.36], [-3.2, 10.83, 9.26], [1.6, 4.21, 10.25], [1.6, 1.79, 11.28], [3.2, 3.59, 12.24], [-3.21, 9.63, 13.23], [1.6, 3.0, 14.25], [-4.81, 9.01, 15.25], [-3.16, 10.82, 16.23], [-1.62, 12.59, 17.22], [1.55, 1.66, 17.86], [-1.6, 3.05, 7.41], [3.21, 4.83, 8.36], [0.0, 2.4, 9.26], [-1.6, 4.21, 10.25], [3.2, 6.01, 11.28], [0.0, 3.59, 12.24], [0.0, 1.2, 13.23], [-1.6, 2.99, 14.21], [3.21, 4.79, 15.24], [-0.04, 2.41, 16.19], [1.59, 4.17, 17.18], [3.15, 5.98, 18.04], [3.34, 5.14, 31.1], [-4.41, 10.03, 30.52], [-6.26, 8.36, 29.16], [2.17, 3.98, 28.97], [0.31, 2.3, 27.63], [-2.63, 11.41, 27.03], [-4.5, 9.76, 24.07], [3.29, 4.73, 23.55], [0.27, 2.19, 22.1], [-3.3, 10.83, 21.86], [-1.5, 12.48, 20.45], [1.47, 3.36, 19.93], [1.2, 7.95, 31.1], [-0.14, 4.42, 30.52], [-1.99, 2.74, 29.16], [0.03, 6.79, 28.97], [-1.82, 5.11, 27.63], [1.64, 5.79, 27.03], [-0.25, 3.93, 24.15], [0.98, 7.44, 23.46], [-1.78, 4.77, 22.16], [1.08, 4.95, 22.04], [2.78, 6.72, 20.68], [-0.56, 6.26, 20.4], [-0.93, 10.76, 31.1], [-2.27, 7.22, 30.52], [-4.12, 5.55, 29.16], [-2.1, 9.59, 28.97], [-3.96, 7.92, 27.63], [-0.49, 8.6, 27.03], [-2.51, 6.81, 23.93], [-1.08, 10.52, 23.52], [-4.17, 8.06, 22.08], [-1.29, 8.28, 22.03], [-4.02, 5.6, 20.8], [-2.8, 8.97, 19.97]], "largest_force_eV_per_A": 0.045}, "notes_on_the_results": {"warnings": ["MoTe₂ has few states at its Fermi level, which its faces, strain or doping can therefore move, and it's calculated without spin–orbit coupling."]}, "run_times": ["structure search with the learned potential PET-MAD and D3 (96 atoms): 190 s on 16 vCPUs (AMD EPYC).", "r²SCAN+rVV10 relaxation of a slab in our DFT code, 5 runs (36 to 96 atoms): 54 to 227 s each on 16 vCPUs (AMD EPYC, Intel Xeon).", "r²SCAN+rVV10 single point of a slab in our DFT code, 2 runs (96 atoms): 157 to 216 s each on 60 vCPUs (AMD EPYC, Intel Xeon).", "r²SCAN+rVV10 single point of a slab in our DFT code, 3 runs (36 to 60 atoms): 45 to 117 s each on 16 vCPUs (AMD EPYC)."]}